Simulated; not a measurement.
{"film": "amorphous In–Ga–Zn oxide (In:Ga:Zn = 3:1:1)", "defect": "an oxygen vacancy", "method": "Plane-wave PAW DFT in VASP 6.6.1, with the potentials In_d, Ga_d_GW, Zn, O and H, at 450 eV, in a periodic amorphous cell of about 72 metal atoms, made self-consistent at the one k-point (¼, ¼, ¼). Each run begins with a rough one in PBEsol, which in a charged cell gives a BRMIX warning, as it starts from neutral atoms. Every run is a single point at a structure that r²SCAN relaxed in our DFT code, in a cell that a learned potential had quenched. A defect's structure is a minimum from a search about one site. It needn't be the lowest there, nor its charge the stable one. The cell has one defect for about 100 O, and a uniform background cancels any charge. Its O are matched to the perfect film's by the least movement, which also names any vacant site, and a distance from the defect is from the nearest of that site and its H. r²SCAN and LAK are meta-GGAs, and HSE06 is a screened hybrid. A quadrupole coupling, as NMR sees it, is C_Q = eQV_zz/h, where V_zz is the largest principal value in size of the electric field gradient at the nucleus, with the atoms at rest and no spin. η is that tensor's asymmetry, from 0 to 1, and near 1 the sign of C_Q means little. Q is 2.85783 for ²H, −25.58 for ¹⁷O, 772 for ¹¹⁵In, 107 for ⁷¹Ga and 122 for ⁶⁷Zn, in mb (Pyykkö, Mol. Phys. 116, 1328, 2018), the last good to 8%. The cores are frozen, so their polarisation is left out. The atoms described are any H, any hydroxyl's O, the nearest metal to any H on metal and, where electrons are trapped, the nearby metal or pair of metals whose spheres gain most s electrons in r²SCAN. Beside an H, those must also match the metals that hold the electrons in our DFT code. If that leaves no O or no metal, the most changed one is added, which is that within 4 Å whose 1s level the defect moves most, up or down. In, Ga and Zn count as bonded to O within 2.65, 2.35 and 2.5 Å, and to H within 2.45, 2.2 and 2.25, and H to O within 1.3.", "film's_making": "The film is modelled by 8 cubic, periodic and stoichiometric cells of 168 atoms, with no surface and no hydrogen of their own. A learned potential cooled each from a melt, at 10 K/ps from 1,900 to 700 K, at no pressure. r²SCAN relaxed the cells to zero pressure, though a cube keeps a shear stress of about 1 GPa, and aged them: it put a vacancy (neutral, and +2) or a proton at each O, or a hydride beside each metal atom, relaxed, undid that and relaxed again, and kept any form that was over 0.04 eV lower with no O–O or metal–metal bond. A wider search can still find lower ones. A sputtered or ALD film isn't made so, and its structure may differ.", "known_errors": "Against PySCF's r²SCAN with all electrons in 11 small molecules, the gradients at In, Ga and Zn were on average 10 to 12% too small with the usual potentials, and 2 to 4% with semicore ones, which free the next s and p shells. With either they were about 4% too small at O, and 3% too large at H. In four cells of amorphous InGaZnO₄, semicore potentials raised In's by 10%, Ga's by 9% and Zn's by 4%. No value here is corrected for that. In five defects' cells with the usual potentials, a cutoff of 600 eV or four k-points moved an element's in r²SCAN by under 1% on average. No larger cell was tried, and no second code has repeated a film.", "lab_check": "Against seven measured couplings of Zn, Ga and O in crystalline oxides and hydroxides, r²SCAN's median miss was 20%, which misses our bar of 15%, LAK's 20% and HSE06's 18%. r²SCAN's were 20 to 26% too small at three Ga, 43% at the one Zn, and up to 17% too large at three O. With semicore potentials, which we tried afterwards, its median miss was 18%. We found none at In or H, or in a film.", "series": "Quadrupole couplings: oxygen vacancies in amorphous In–Ga–Zn oxide (In:Ga:Zn = 3:1:1)", "cell": {"name": "cell 3, site 136", "atoms_with_no_defect": "In42 Ga14 Zn14 O98", "side_Å": 13.0, "film's_density_g/cm³": 6.27}, "charge": "+2", "metals_about_the_vacant_site_in_the_perfect_film": "In3Ga", "atoms_within_4_Å_of_the_defect_or_described_below,_by_their_numbers_in_this_cell,_xyz_in_Å": "the vacant site: 0.00 0.00 0.00; Ga 50: 0.79 -0.57 1.83; O 124: 2.09 -0.54 0.58; In 37: -0.58 -1.96 -1.39; In 10: 2.15 0.31 -1.31; O 74: -1.00 -0.66 2.40; O 129: 1.41 2.28 -0.14; In 39: -0.67 2.61 0.11; O 86: -2.36 1.37 0.69; O 73: -1.62 -0.31 -2.34; O 140: 1.50 -1.66 -1.92; O 78: 1.20 1.08 2.62; O 135: -2.40 -1.96 -0.12; O 159: 1.22 1.38 -2.74; In 21: -2.95 -0.59 1.38; O 148: -1.42 2.40 -1.80; O 90: -0.25 -3.44 0.01; In 12: -3.06 1.11 -1.47; O 127: 1.17 -2.20 2.59; Zn 61: 2.50 2.13 1.50; In 25: -0.62 1.08 -3.60; Zn 56: -0.57 0.99 3.75", "nuclei": [{"nucleus": "¹⁷O of atom 74", "is": "the most changed O within 4 Å", "neighbours_(and_how_many_O_each_metal_has)": "Ga at 1.88 Å (4 O), Zn at 2.17 Å (4 O), In at 2.20 Å (6 O), In at 2.23 Å (5 O)", "from_the_defect_Å": 2.69, "in_the_perfect_film": "Ga at 2.05 Å (5 O), Zn at 2.05 Å (4 O), In at 2.11 Å (5 O), In at 2.12 Å (5 O)", "moved_from_there_Å": 0.17, "in_the_perfect_film_in_r²SCAN": {"C_Q_MHz": 1.9, "η": 0.78}, "C_Q_MHz": {"r²SCAN": -2.74, "LAK": -2.68, "HSE06": -2.78}, "η": {"r²SCAN": 0.6, "LAK": 0.57, "HSE06": 0.67}}, {"nucleus": "⁷¹Ga of atom 50", "is": "the most changed metal within 4 Å", "neighbours": "O at 1.80, 1.84, 1.88 and 1.88 Å; nearest metal Zn at 2.83 Å", "from_the_defect_Å": 2.07, "in_the_perfect_film": "O at 1.85, 1.87, 1.89, 2.05 and 2.06 Å; nearest metal Zn at 2.90 Å", "moved_from_there_Å": 0.24, "in_the_perfect_film_in_r²SCAN": {"C_Q_MHz": 16.3, "η": 0.86}, "C_Q_MHz": {"r²SCAN": 32.7, "LAK": 32.8, "HSE06": 34.0}, "η": {"r²SCAN": 0.29, "LAK": 0.3, "HSE06": 0.31}}], "other_atoms_within_4_Å": {"columns": "the atom (and its neighbours), its distance from the defect in Å, C_Q in MHz in the perfect film in r²SCAN, the same here in r²SCAN, LAK and HSE06, and η here in r²SCAN", "rows": ["O 124 (InGa2) 2.23 4.72 6.05 5.74 6.19 0.58", "In 37 (5 O, was 6 O) 2.47 -85 -193 -191 -205 0.57", "In 10 (5 O) 2.54 -348 -358 -357 -377 0.41", "O 129 (In3Zn) 2.69 2.48 -3.42 -3.31 -3.56 0.74", "In 39 (4 O, was 5 O) 2.70 128 263 260 278 0.40", "O 86 (In4) 2.82 2.89 3.59 3.38 3.76 0.77", "O 73 (In3Zn) 2.86 2.18 2.05 1.94 2.21 0.71", "O 140 (In2Ga) 2.95 5.96 6.74 6.27 7.00 0.68", "O 78 (InGaZn2) 3.08 -1.95 -2.05 -2.05 -2.08 0.95", "O 135 (In4) 3.10 1.91 1.85 1.72 1.97 0.53", "O 159 (In3, was In4) 3.31 3.82 4.26 3.96 4.48 0.86", "In 21 (6 O, was 5 O) 3.31 185 258 256 273 0.29", "O 148 (In3Zn) 3.32 2.75 2.81 2.52 3.00 0.86", "O 90 (In3) 3.45 5.03 4.25 3.86 4.50 0.18", "In 12 (6 O) 3.57 -211 -207 -206 -218 0.46", "O 127 (InGa2) 3.60 4.92 4.89 4.54 5.11 0.62", "Zn 61 (4 O) 3.62 35.4 31.7 32.4 31.8 0.32", "In 25 (5 O, was 6 O) 3.81 224 235 234 245 0.73", "Zn 56 (4 O) 3.92 -31.1 -34.6 -34.8 -36.4 0.36"]}, "run_times": ["r²SCAN ground state, with core levels and field gradients, in VASP, 2 runs (167 to 168 atoms): 502 to 531 s each on 16 vCPUs (AMD EPYC, Intel Xeon).", "LAK ground state, with core levels and field gradients, in VASP (167 atoms): 906 s on 16 vCPUs (Intel Xeon).", "HSE06 ground state, with core levels and field gradients, in VASP (167 atoms): 3,381 s on 16 vCPUs (AMD EPYC)."]}